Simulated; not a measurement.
{"formula": "C11H12ClNO4", "space_group": "P-1", "property": "band gap", "method": {"name": "HSE06, without phonons or spin–orbit coupling, but for the values that name the coupling", "program": "dft", "known_error": ""}, "notes": ["HSE06's band edges were sought on its k-mesh, at points where the ground state's bands lie at or near their edges, and where its own levels pointed to a narrower gap. So a place that symmetry doesn't fix is usually taken from those bands, and is only rough.", "Coordinates of k are in the reciprocal axes of the conventional cell."], "structure": {"cell": {"a": 6.962, "b": 9.346, "c": 9.554, "alpha": 95.98, "beta": 110.75, "gamma": 107.89}, "sites": [["C", "2i", 0.0174, 0.2004, 0.2618], ["C", "2i", 0.092, 0.3172, 0.1906], ["C", "2i", 0.1058, 0.9637, 0.8233], ["C", "2i", 0.1753, 0.3872, 0.4988], ["C", "2i", 0.2042, 0.4682, 0.2728], ["C", "2i", 0.2136, 0.419, 0.6568], ["C", "2i", 0.251, 0.5079, 0.4313], ["C", "2i", 0.3239, 0.5724, 0.7429], ["C", "2i", 0.3452, 0.6054, 0.9023], ["C", "2i", 0.3661, 0.6614, 0.5225], ["C", "2i", 0.3999, 0.6923, 0.6742], ["H", "2i", 0.0107, 0.8463, 0.5406], ["H", "2i", 0.0108, 0.9874, 0.1591], ["H", "2i", 0.053, 0.2851, 0.0687], ["H", "2i", 0.1659, 0.3483, 0.8216], ["H", "2i", 0.1855, 0.0324, 0.7602], ["H", "2i", 0.2274, 0.9718, 0.9368], ["H", "2i", 0.2294, 0.9343, 0.4128], ["H", "2i", 0.2562, 0.5587, 0.2168], ["H", "2i", 0.3573, 0.0257, 0.5846], ["H", "2i", 0.4226, 0.7524, 0.4686], ["H", "2i", 0.4219, 0.775, 0.07], ["H", "2i", 0.4845, 0.8103, 0.7439], ["O", "2i", 0.1377, 0.3012, 0.7139], ["O", "2i", 0.2103, 0.9826, 0.4997], ["O", "2i", 0.2678, 0.5036, 0.9615], ["O", "2i", 0.4476, 0.7527, 0.9745], ["N", "2i", 0.0596, 0.2393, 0.4107], ["Cl", "2i", 0.3305, 0.87, 0.22]], "relaxed_in": "r²SCAN+rVV10", "starting_structure": "a measured one from the Crystallography Open Database"}, "values": {"band_gap_eV": 3.2, "gap_type": "indirect, but nearly direct", "valence_top_at": "zone-boundary point k = (0.5, 0, 0)", "conduction_bottom_at": "near k = (−0.37, 0.28, 0.07)", "least_direct_gap_eV": 3.22, "least_direct_gap_at": "near k = (−0.33, 0.2, 0.05)", "band_gap_with_spin_orbit_eV": 3.2}, "ground_state": {"method": "r²SCAN+rVV10", "program": "dft", "energy_above_hull_meV_per_atom": 160, "band_gap_eV": 2.49, "magnetic_order": "none"}, "notes_on_the_results": {"notes": ["Spin–orbit coupling doesn't change the gap in r²SCAN on this structure, and so is taken not to change HSE06's."]}, "run_times": {"this_property": ["HSE06 single point with band energies (58 atoms, 18 k-points, bands at 8 k-points): 74 s on 32 vCPUs (Intel Xeon).", "r²SCAN single point, 2 runs (58 atoms): 16 s (18 k-points) and 41 s (90 k-points) on 16 vCPUs (Intel Xeon).", "r²SCAN single point with band energies, 2 runs (58 atoms, 18 k-points): 27 s (bands at 39 k-points) and 43 s (bands at 94 k-points) on 16 vCPUs (Intel Xeon).", "r²SCAN+SOC single point with band energies (58 atoms, 18 k-points, with a search for the band edges over many further k-points): 25 s on 16 vCPUs (Intel Xeon).", "Together these used 80 vCPU-minutes.", "Of these, the runs added for a study of the band edges with spin–orbit coupling (methods run: r²SCAN, r²SCAN+SOC) used 41 vCPU-minutes.", "A calculation may also rest on runs that weren't added for it."]}}